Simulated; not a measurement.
{"formula": "In2(C2O4)(SeO3)2·4H2O", "space_group": "P-1", "property": "spin–orbit splittings at the band edges", "method": {"name": "r²SCAN with spin–orbit coupling", "program": "dft", "known_error": "In our tests on 11 semiconductors with no atom heavier than tellurium, r²SCAN's split-off energies were typically 5% under the measured ones (in Carrier and Wei, arXiv:cond-mat/0403409), while its gaps are usually too narrow, and its spin splittings have had only one test against measurement (Sakano et al., arXiv:1205.3005)."}, "notes": ["The bands, and so the gap, were made self-consistent with spin–orbit coupling, with no atom moved.", "The crystal has an inversion, which with time reversal keeps every level twofold, so no band's spins are split.", "Coordinates of k are in the reciprocal axes of the conventional cell.", "The remaining notes are on the crystal's structure and ground state.", "The gap in r²SCAN+rVV10 is typically 20 to 30% too narrow, by our tests."], "values": {"r²SCAN_gap_without_the_coupling_eV": 3.95, "r²SCAN_gap_with_the_coupling_eV": 3.95, "valence_top_at": "near k = (0.12, −0.5, 0.33)", "conduction_bottom_at": "near k = (0.46, 0, −0.08)", "valence_spin_splitting_meV": 0, "valence_spin_splitting_coefficient_α_eV_Å": 0, "conduction_spin_splitting_meV": 0, "conduction_spin_splitting_coefficient_α_eV_Å": 0}, "structure": {"cell": {"a": 5.192, "b": 6.742, "c": 9.393, "alpha": 102.73, "beta": 102.87, "gamma": 105.68}, "sites": [["In", "2i", 0.1153, 0.0386, 0.3283], ["H", "2i", 0.1303, 0.6825, 0.7639], ["H", "2i", 0.1127, 0.4807, 0.908], ["H", "2i", 0.1969, 0.7042, 0.6075], ["H", "2i", 0.3808, 0.6902, 0.9914], ["C", "2i", 0.1476, 0.0824, 0.0182], ["Se", "2i", 0.4629, 0.6618, 0.3556], ["O", "2i", 0.0504, 0.6983, 0.6612], ["O", "2i", 0.1868, 0.6356, 0.9269], ["O", "2i", 0.2193, 0.1333, 0.9078], ["O", "2i", 0.2141, 0.1398, 0.5934], ["O", "2i", 0.2332, 0.7638, 0.2671], ["O", "2i", 0.2971, 0.1545, 0.1546], ["O", "2i", 0.4586, 0.7252, 0.5411]], "relaxed_in": "r²SCAN+rVV10", "starting_structure": "a calculated one from the Materials Project"}, "ground_state": {"method": "r²SCAN+rVV10", "program": "dft", "energy_above_hull_meV_per_atom": 37, "magnetic_order": "none"}, "notes_on_the_results": {"notes": ["Without the coupling, neither edge is a threefold level that lies clear of the other bands, so no split-off energy is given."]}, "run_times": {"this_property": ["r²SCAN single point, 2 runs (28 atoms): 7 s (40 k-points) and 14 s (140 k-points) on 16 vCPUs (AMD EPYC).", "r²SCAN single point with band energies, 2 runs (28 atoms, 40 k-points): 9 s (bands at 38 k-points) and 11 s (bands at 102 k-points) on 16 vCPUs (AMD EPYC).", "r²SCAN+SOC single point with band energies (28 atoms, 40 k-points, with a search for the band edges over many further k-points): 26 s on 16 vCPUs (AMD EPYC).", "Together these used 18 vCPU-minutes."]}}